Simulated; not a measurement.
{"formula": "NaCuTiS3", "space_group": "Pnma", "property": "point defect", "of": {"defect": "Al on Ti's site"}, "method": {"name": "r²SCAN supercell at one k-point, searched from several starting structures in PBEsol, corrected for its size, and set against HSE06's band edges", "program": "VASP 6.6.1, with our DFT code for the band edges and the permittivity, and pydefect 0.10.1 for the correction", "known_error": "Twenty-four acceptors' levels were 0.26 eV from measured ones on average, and mostly too deep; formation energies were 0.5 eV off for Schottky and Frenkel pairs, nearly all in halides, and a like calculation of neutral oxygen vacancies was 0.8 eV off."}, "notes": ["Charges from +1 to −1 were calculated, in a supercell of 72 atoms whose images lie 9.6 Å apart. There, at one mean-value k-point, away from Γ, VASP relaxed eight defect structures with PBEsol, and then, with r²SCAN, the best at each charge that the defect held. A relaxation stops, often at its first step in the second functional, once it is predicted to gain under 4 meV more in the first or 8 meV in the second, and that gain is counted. One that runs out of steps may have up to 50 meV left. The size correction (after Kumagai and Oba) uses a static permittivity of 10 to 74 by axis, from our DFT code's perturbation theory with r²SCAN. That functional gives this crystal a direct gap of only 0.29 eV, so the permittivity is a rough one, from a coarse k-mesh that avoids the points of high symmetry.", "The remaining notes are on the crystal's structure and ground state.", "r²SCAN puts Cu's and Ag's filled d levels too high, so such a compound's gap is typically 0.6 to 1.1 eV too narrow, and can close."], "caution": "Some of these results are doubtful; see the notes after them.", "values": {"host_band_gap_eV": 0.96, "stable_charges": [0, -1], "further_charges_may_be_stable": true, "transition_levels": [{"charges": "0/-1", "above_valence_band_eV": 0.51, "below_conduction_band_eV": 0.45}], "formation_energy_with_fermi_level_at_valence_band_top_eV": {"0": 0.64, "-1": 1.15}, "formation_energy_with_fermi_level_in_mid_gap_eV": 0.64, "growth_for_these_energies": {"favours_the_defect": "most", "chemical_potentials_from_elements_at_0_K_eV": {"Al": -3.18, "Ti": -4.38}, "in_equilibrium_with": ["solid CuS from our own calculations", "solid NaAlS₂ from OQMD"]}, "unpaired_electrons": {"0": 1, "-1": 0}}, "structure": {"cell": {"a": 12.886, "b": 3.572, "c": 9.587}, "sites": [["Na", "4c", 0.234, 0.25, 0.0421], ["Cu", "4c", 0.4885, 0.25, 0.5947], ["Ti", "4c", 0.0116, 0.25, 0.3258], ["S", "4c", 0.0948, 0.25, 0.5653], ["S", "4c", 0.3665, 0.25, 0.761], ["S", "4c", 0.401, 0.25, 0.3728]], "relaxed_in": "r²SCAN", "starting_structure": "a calculated one from the Materials Project"}, "ground_state": {"method": "r²SCAN", "program": "our DFT code", "energy_above_hull_meV_per_atom": 0, "magnetic_order": "none"}, "notes_on_the_results": {"notes": ["Aligned by the mean electrostatic potential, HSE06's valence-band top lies 0.42 eV below r²SCAN's, and its conduction-band bottom 0.24 eV above r²SCAN's, whose gap is 0.29 eV with the supercell's settings. Unless it is said below, a deep level stays put while those edges move, so its depth changes by that edge's shift.", "At a charge of −1, it has 6 S at 2.38 to 2.49 Å and 1 Cu at 3.04 Å, where Ti had 6 S at 2.38 to 2.53 Å and 2 Cu at 2.85 Å (of which 1 Cu is now 3.06 Å away). At a charge of 0, with one unpaired electron, it has 6 S at 2.35 to 2.48 Å, where Ti had 6 S at 2.38 to 2.53 Å and 2 Cu at 2.85 Å (of which 2 Cu are now 3.08 Å away). At a charge of +1, it has 6 S at 2.35 to 2.47 Å, where Ti had 6 S at 2.38 to 2.53 Å and 2 Cu at 2.85 Å (of which 2 Cu are now 3.06 to 3.09 Å away).", "The following capture's numbers are only for information, and aren't settled, since its level may in truth be shallow. At a charge of −1 the defect can capture a hole from the valence-band top, which frees 0.51 eV. The atoms then move, by 1.3 amu^½ Å in mass-weighted distance, and give 0.22 eV to phonons, so the emission peaks at 0.29 eV. Of that relaxation, 0.12 eV is the correction for the cell's size, mostly for the ions' polarisation beyond it. The motion and its forces are only those within the cell. By the forces that set off that motion, the phonons' mean energy is 24 meV, and so the Huang–Rhys factor is 9.1. That makes the band 0.17 eV wide at half its height in the cold, and 0.26 eV at 300 K. The two states' parabolas cross 0.09 eV up, which is the classical barrier to capture without light. Any error in HSE06's gap passes into these energies.", "Not every starting structure settled in the search for a distortion that traps a hole at a charge of −1, so a lower state at a charge of 0 may have been missed.", "The energy at a charge of +1 turns on whether one of its orbitals shifts with a band edge from r²SCAN to HSE06, so neither that nor its levels are settled. Whether a charge more positive than 0 is stable isn't known, since that turns on an energy that this method can't give.", "These numbers aren't settled, and are only for information. With the Fermi level at the valence-band top, the formation energy came out at 0.41 eV at a charge of +1. Counted from the valence-band top, the runs put the level (+1/0) at 0.23 eV.", "The depth of the level (0/−1) is nearly all the valence-band top's move to HSE06's and the size correction, so it may in truth be shallow. This Al has no valence electron left to give once the defect's charge is −1, so at +1 the further holes are on the host's atoms. Only the nearest neighbours are listed, so longer bonds may be left out."]}, "run_times": {"this_property": ["Our DFT code, r²SCAN single point (24 atoms, 20 k-points): 12 s on 4 vCPUs (AMD EPYC).", "Our DFT code, HSE06 single point with band energies, 2 runs (24 atoms, 48 k-points): 2.6 min (bands at 1 k-point) and 3.3 min (bands at 5 k-points) on 32 vCPUs (AMD EPYC).", "Our DFT code, HSE06 single point (24 atoms, 48 k-points): 2.5 min on 32 vCPUs (AMD EPYC).", "Our DFT code, r²SCAN single point with band energies (24 atoms, 48 k-points, bands at 4 k-points): 13 s on 4 vCPUs (AMD EPYC).", "Our DFT code, r²SCAN DFPT permittivity and Born charges with their ground state (24 atoms, 24 k-points): 6.5 min on 16 vCPUs (AMD EPYC).", "Our DFT code, r²SCAN DFPT Γ-point phonons with their ground state (24 atoms, 24 k-points): 51 min on 16 vCPUs (AMD EPYC).", "pydefect, finite-size charge corrections, 9 runs: 2 to 4 s each on 4 vCPUs, summing to 28 s.", "Its runs, timed or not, include those on the perfect crystal, and any on an element, but not those behind its hull of competing phases."]}}